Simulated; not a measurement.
{"reaction": "Ir(iPr-amd)(cod) + H2 → IrH(cod) + HiPr-amd", "what": "Exchange of iPr-amd in (1,5-cyclooctadiene)(N,N'-diisopropylacetamidinato)iridium with H2, in the gas", "ligands": {"iPr-amd": "N,N'-diisopropylacetamidinato", "cod": "1,5-cyclooctadiene"}, "about": "Each species is calculated as one uncharged molecule in vacuum, in its lowest form found, whatever its form in a real solid, liquid or vapour. Molecules are chosen to fill series, and some have never been made.", "series": ["Exchange of X in Ir(cod)X with H2, in the gas"], "method": {"program": "The DFT code, in Gaussian basis sets, with all electrons and scalar relativity (X2C).", "structures": "Shapes, conformers and spins were searched with the learned potential OrbMol-v2. The lowest few of each spin were then relaxed in PBE0-D3(BJ), which also gave the harmonic vibrations. That used x2c-TZVPPall on C and H, and the energies' basis on other atoms.", "energies": "Single points on those structures, each with a search for lower electronic states, in x2c-TZVPPall (quadruple zeta from K on) with added diffuse functions, and with no counterpoise correction. Open shells are unrestricted, and so is a singlet where that lowers it. Each species has the spin that is lowest in ωB97M-V, which is the main method. ωB97M(2) is a double hybrid. Its second-order term can fail badly for a partly filled d shell, above all in the first row.", "thermal_terms": "An ideal gas at 1 bar, of rigid rotors with PBE0-D3(BJ)'s unscaled harmonic vibrations. The entropy of modes under about 100 cm⁻¹ is damped by Grimme's formula. Only one conformer counts, so entropies and free energies of floppy molecules are rough. All the methods share these terms, and the spin–orbit shift.", "charges_and_bond_orders": "Intrinsic charges and spin populations come from the DFT code's own form of intrinsic atomic orbitals, and bond orders are Wiberg–Mayer indices in similar orbitals.", "spin_orbit_coupling": "Its shift is that of self-consistent two-component PBE0, in a triple-zeta basis with spin–orbit core potentials on heavy atoms. A light degenerate radical has its first-order lowering instead, and a free F, Cl or Br atom has its hydride's shift plus that lowering (an atom's from the DFT code's built-in PBE atom)."}, "check_against_measurements": "This reaction counts as unchecked, as the check had too few cases like it. On 30 measured exchange enthalpies (nearly all the mean, per ligand, of replacing all of a centre's halides, methyls or hydrides with HF or water), ωB97M-V is off by a mean of 5 kJ/mol (11%), and passes the marks that were set beforehand.", "check_of_the_search": "Of 139 random reactions that were searched again, with 2.5 times the effort and other random starts, 0 of 263 species and 2 of 32 saddles came out over 4 kJ/mol lower. The largest fall in a barrier was 41 kJ/mol (13%). The reaction enthalpies moved by a mean of 0.1 kJ/mol (0.04%). That leaves out 1 whose repeat hadn't ended.", "products_less_reactants": {"enthalpy_at_298_K_kJ_per_mol": {"ωB97M-V": 168.5, "PBE0-D3(BJ)": 162.0, "r²SCAN-D4": 166.0, "ωB97M(2)": 188.8}, "agreement": "The 4 values agree on its sign. They span 27 kJ/mol, or 16% of ωB97M-V's.", "its_parts_kJ_per_mol": {"ωB97M-V electronic energy": 158.9, "spin–orbit shift": -2.1, "PBE0-D3(BJ) zero-point energy": 18.2, "heating to 298 K": -6.5}, "PBE0-D3(BJ)_entropy_at_298_K_J_per_mol_K": 100, "ωB97M-V_Gibbs_energy_at_1_bar_kJ_per_mol": {"298 K": 139, "500 K": 118, "700 K": 97}, "D3(BJ)_dispersion's_part_of_PBE0's_value_kJ_per_mol": 32.4}, "barrier": {"path": "One step, in the reactant's spin, in which one molecule of the co-reactant binds to the centre, and passes a hydrogen to the leaving ligand's donor atom. No other mechanism was searched, and one may be faster. Oxidative addition followed by reductive elimination, a common path on a centre with d electrons to spare, wasn't searched.", "no_result": "The learned potential OrbMol-v2 found a saddle point, but neither PBE0-D3(BJ) nor ωB97M-V gave one from it that joins these reactants and products. That doesn't show that there is none."}, "species": [{"species": "Ir(iPr-amd)(cod)", "name": "(1,5-cyclooctadiene)(N,N'-diisopropylacetamidinato)iridium", "formula": "C16H29IrN2", "spin": "singlet", "spins_tried": ["singlet", "triplet"], "starts_relaxed": {"by the learned potential": 58, "by DFT, until clearly higher": 2}, "in_PBE0-D3(BJ)": {"bonds_to_the_centre": [{"ligand": "iPr-amd", "count": 1, "binds": "by 2 of its 2 possible donor atoms", "distances_Å": {"Ir–N": [2.084, 2.086]}, "sum_of_those_bonds'_orders": 0.87, "ligand's_intrinsic_charge_e": -0.33}, {"ligand": "cod", "count": 1, "binds": "by 4 of its 4 possible donor atoms", "distances_Å": {"Ir–C": [2.088, 2.094, 2.105, 2.116]}, "sum_of_those_bonds'_orders": 2.3, "ligand's_intrinsic_charge_e": -0.33}], "angles_degrees": {"N–Ir–N": [63], "N–Ir–cod": [148, 149]}, "centre's_charge_e": {"intrinsic": 0.66, "Bader": 0.7}, "dipole_moment_D": 2.47, "highest_filled_level_eV": -5.33, "orbital_gap_eV": 4.67, "zero_point_energy_kJ_per_mol": 1124.8, "entropy_at_298_K_J_per_mol_K": 620, "strongest_harmonic_infrared_bands_[cm⁻¹,km/mol]": [[1546, 175], [1569, 235], [3018, 104], [3066, 105], [3128, 109]], "atoms_Å": "Ir 0.000 0.000 0.000; C -1.549 -3.059 -1.508; C -0.164 -3.204 -0.904; C 0.894 -3.361 -1.989; N 0.125 -2.080 -0.045; C 0.972 -2.115 0.973; C 1.720 -3.322 1.441; N 1.076 -0.916 1.534; C 2.108 -0.594 2.492; C 3.410 -0.206 1.799; C 1.643 0.510 3.425; H -1.816 -3.957 -2.069; H -2.295 -2.900 -0.728; H -1.586 -2.211 -2.193; H -0.173 -4.119 -0.298; H 0.944 -2.455 -2.597; H 1.882 -3.524 -1.555; H 0.664 -4.203 -2.645; H 1.580 -3.459 2.514; H 2.789 -3.195 1.265; H 1.394 -4.223 0.928; H 2.303 -1.482 3.107; H 3.248 0.667 1.164; H 4.187 0.036 2.528; H 3.778 -1.013 1.163; H 0.686 0.254 3.880; H 1.524 1.448 2.879; H 2.375 0.676 4.217; C 0.379 1.677 -2.457; C 0.578 2.694 -1.328; C 0.622 2.011 0.025; C -0.516 1.844 0.849; C -1.909 2.282 0.484; C -2.301 1.819 -0.921; C -1.606 0.522 -1.274; C -0.392 0.466 -1.997; H -0.106 2.145 -3.324; H 1.356 1.331 -2.801; H 1.510 3.240 -1.489; H -0.214 3.446 -1.339; H 1.583 2.075 0.530; H -0.347 1.788 1.921; H -2.593 1.839 1.211; H -2.015 3.370 0.583; H -2.062 2.585 -1.662; H -3.382 1.678 -0.973; H -2.268 -0.335 -1.355; H -0.223 -0.417 -2.610"}}, {"species": "H2", "name": "hydrogen", "formula": "H2", "smiles": "[H][H]", "spin": "singlet"}, {"species": "IrH(cod)", "name": "(1,5-cyclooctadiene)hydridoiridium", "formula": "C8H13Ir", "spin": "singlet", "spins_tried": ["singlet", "triplet"], "starts_relaxed": {"by the learned potential": 46, "by DFT, until clearly higher": 3}, "in_PBE0-D3(BJ)": {"bonds_to_the_centre": [{"ligand": "H", "count": 1, "distances_Å": {"Ir–H": 1.63}, "bond_order": 0.69, "relaxed_force_constant_N_per_m": 239, "ligand's_intrinsic_charge_e": -0.3}, {"ligand": "cod", "count": 1, "binds": "by 4 of its 4 possible donor atoms", "distances_Å": {"Ir–C": [2.034, 2.036, 2.142, 2.17]}, "sum_of_those_bonds'_orders": 2.44, "ligand's_intrinsic_charge_e": -0.18}], "angles_degrees": {"H–Ir–cod": [136]}, "centre's_charge_e": {"intrinsic": 0.48, "Bader": 0.39}, "dipole_moment_D": 1.94, "highest_filled_level_eV": -5.77, "orbital_gap_eV": 4.04, "zero_point_energy_kJ_per_mol": 500.0, "entropy_at_298_K_J_per_mol_K": 384, "strongest_harmonic_infrared_bands_[cm⁻¹,km/mol]": [[2064, 292], [3022, 75], [3067, 66], [3105, 50], [3128, 44]], "atoms_Å": "Ir 0.000 0.000 0.000; H -0.891 0.044 -1.364; C 0.561 1.829 2.297; C 0.890 2.667 1.054; C 0.480 1.966 -0.230; C 1.383 1.125 -0.980; C 2.792 0.808 -0.557; C 2.893 0.365 0.911; C 1.637 -0.329 1.386; C 0.589 0.345 2.030; H 1.239 2.091 3.118; H -0.444 2.082 2.640; H 1.957 2.898 1.015; H 0.377 3.627 1.121; H -0.281 2.487 -0.806; H 1.235 1.092 -2.056; H 3.149 0.000 -1.201; H 3.452 1.664 -0.748; H 3.098 1.224 1.553; H 3.746 -0.305 1.026; H 1.723 -1.399 1.566; H -0.053 -0.251 2.680"}}, {"species": "HiPr-amd", "name": "N,N'-diisopropylacetamidine", "formula": "C8H18N2", "smiles": "CC(=NC(C)C)NC(C)C", "spin": "singlet"}], "run_times": ["search over shapes, conformers and spins, with the learned potential OrbMol-v2, 4 runs (2 to 48 atoms): 10 to 897 s each on 4 vCPUs (AMD EPYC).", "PBE0-D3(BJ) relaxations and vibrations, in the DFT code (48 atoms): 835 s on 32 vCPUs (AMD EPYC).", "single points in four functionals, with PBE0's charges and bond orders, in the DFT code (48 atoms): 505 s on 32 vCPUs (AMD EPYC).", "PBE0-D3(BJ) relaxations and vibrations, in the DFT code (2 atoms): 3 s on 4 vCPUs (AMD EPYC).", "single points in four functionals, with PBE0's charges and bond orders, in the DFT code (2 atoms): 10 s on 4 vCPUs (AMD EPYC).", "PBE0-D3(BJ) relaxations and vibrations, in the DFT code (22 atoms): 439 s on 8 vCPUs (AMD EPYC).", "single points in four functionals, with PBE0's charges and bond orders, in the DFT code (22 atoms): 618 s on 8 vCPUs (AMD EPYC).", "PBE0-D3(BJ) relaxations and vibrations, in the DFT code (28 atoms): 95 s on 16 vCPUs (AMD EPYC).", "single points in four functionals, with PBE0's charges and bond orders, in the DFT code (28 atoms): 60 s on 16 vCPUs (AMD EPYC).", "PBE0 single points without and with spin–orbit coupling, in the DFT code (48 atoms): 73 s on 16 vCPUs (AMD EPYC).", "PBE0 single points without and with spin–orbit coupling, in the DFT code (2 atoms): 3 s on 4 vCPUs (AMD EPYC).", "PBE0 single points without and with spin–orbit coupling, in the DFT code, 2 runs (22 to 28 atoms): 14 to 22 s each on 8 vCPUs (AMD EPYC).", "search for the saddle point, with the learned potential OrbMol-v2 (50 atoms): 2,643 s on 4 vCPUs (AMD EPYC).", "PBE0-D3(BJ) saddle search and vibrations, in the DFT code (50 atoms): 3,698 s on 32 vCPUs (AMD EPYC).", "ωB97M-V saddle search, relaxations and vibrations, in the DFT code (50 atoms): 219 s on one H100."]}